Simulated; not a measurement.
{"formula": "La5IrAu2", "space_group": "Pbam", "property": "optical response and colour of a metal", "method": {"name": "r²SCAN", "program": "dft", "known_error": "In our tests on 21 metals, its reflectance near 633 nm missed the measured one by 4 percentage points in the median, but by 19 to 28 in copper, TiN and AuAl₂, and in an earlier test by 38 in VN."}, "notes": ["The spectrum is that of independent particles, without local fields or spin–orbit coupling. The free electrons' damping isn't calculated, but taken as 0.1 eV. The transitions between bands are smeared by 0.1 eV, and their lifetimes, which would smooth peaks and dips, are left out.", "A reflectance is a flat surface's at normal incidence, and the colour is that of its mirror reflection in daylight. They and ε are means over polarisations. The film is free-standing and has that mean ε, and the sunlight is AM1.5G. The sphere is far smaller than the wavelength, and a value for a range is a mean over photon energy. The dip is the lowest clear local minimum from 390 to 750 nm, and its place is only rough.", "r²SCAN puts the filled d bands of Au too high, so any transitions from them begin too low, in a true metal by some tenths of an eV. r²SCAN misplaces the f levels of La, so the transitions from or to them are unreliable.", "The lowest plasmon is taken as the first energy at which ε₁ rises through zero with an ε₂ under 2, or under 5 if that zero is sharp. The strongest peak of energy loss can lie far higher. Over 8 eV ε₁ often grazes zero, so the plasmon can be many eV wide, and another zero could have counted. Its energy hasn't been tested against measurement."], "caution": "The crystal's structure or ground state is in some doubt; see the notes after the results.", "values": {"unscreened_plasma_energy_of_free_electrons_eV": 2.27, "least_unscreened_plasma_energy_over_polarisations_eV": 2.0, "polarisation_of_plasmon_and_onset": "along c", "lowest_plasmon_eV": 11.37, "interband_onset_eV": null, "reflectance_percent": {"450 nm": 41, "550 nm": 61, "633 nm": 62, "650 nm": 63}, "permittivity_at_633_nm": {"ε1": -8.1, "ε2": 15}, "dip_in_reflectance": {"wavelength_nm": 420, "reflectance_percent": 34}, "interband_ε2": {"0.5 eV": 106, "0.75 eV": 61, "1 eV": 37, "1.25 eV": 26, "1.5 eV": 23, "2 eV": 15, "3 eV": 7.3, "5 eV": 7.8}, "plasmonic_quality_−ε1/ε2_at_633_nm": 0.54, "colour_CIELAB": {"L*": 82, "a*": -4, "b*": 18, "C*": 18}, "sunlight_absorbed_by_an_opaque_piece_percent": 38, "daylight_through_a_10_nm_film_percent": 35, "width_of_hyperbolic_range_eV": 0.0, "absorption_of_a_small_sphere_in_water_um2_per_um3": {"400 to 700 nm": 27, "700 to 1350 nm": 5.2}, "mean_interband_ε2_from_800_to_2500_nm": 45}, "structure": {"cell": {"a": 9.201, "b": 12.354, "c": 4.241}, "sites": [["La", "2a", 0, 0, 0], ["La", "4g", 0.144, 0.296, 0], ["La", "4h", 0.1784, 0.5796, 0.5], ["Ir", "2c", 0, 0.5, 0], ["Au", "4h", 0.0734, 0.8242, 0.5]], "relaxed_in": "r²SCAN", "starting_structure": "a calculated one from the Alexandria database"}, "ground_state": {"method": "r²SCAN", "program": "dft", "energy_above_hull_meV_per_atom": 16, "magnetic_order": "none"}, "notes_on_the_results": {"notes": ["The free electrons' plasma energy is 2.27 eV (2.0 along a, 2.2 along b and 2.6 along c). The plasmon is given for light polarised along c, where the crystal conducts best. That polarisation's ε₁ first rises through zero at 2.85 eV, but with an ε₂ of 5.8 that is too damped to count as a plasmon. The lowest zero that is sharp, or has little loss, is the plasmon at 11.37 eV.", "Up to 8 eV, the mean ε₂ of the transitions between bands has a local peak of 9.5 at 3.5 eV. For light polarised along c, the ε₂ of the transitions between bands is already over 1 at 0.3 eV, the lowest energy that is looked at, so no onset is given. A clear window, in which it stays under 1 just above the plasmon, is looked for only where the plasmon lies under 5 eV.", "At 633 nm, depending on the polarisation, it reflects 59% along a, 63% along b and 65% along c, a contrast of 5 points by the unrounded values.", "Between 0.5 and 5 eV, a small sphere of it in water absorbs with its most prominent peak at 2.72 eV, where its cross-section for each volume is 42 μm² per μm³ and ε is −1.6 + 5.6i for the polarisation that absorbs most. By 5 eV that cross-section has risen further, to 62. The sphere's plasmon needs ε₁ near −3.5 and a small ε₂.", "From 3.31 eV to 4.52 eV, ε₁ is negative for one polarisation and positive for another, and that is the widest of several such stretches. But to count as hyperbolic it has to be larger in size than ε₂ in both, and no such range is 0.05 eV wide. Within that stretch it comes nearest at 3.80 eV, where ε is −1.6 + 7.7i along a, 1.2 + 8.8i along b and −0.38 + 8.7i along c.", "The remaining notes are on the crystal's structure and ground state.", "The crystal lies 16 meV per atom above another structure of this formula, one built by analogy with a form of La₅IrSb₂, in space group Pnma."]}, "run_times": {"this_property": ["r²SCAN single point with independent-particle optics (16 atoms, 120 k-points, 60-point k-mesh for the optics, 372 bands, k·p interpolation between the k-points): 5.4 min on 4 vCPUs (AMD EPYC)."]}}